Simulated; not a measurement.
{"material": "amorphous Zr₀.₉Al₀.₁O₁.₉₅ on 4H-SiC", "family": "amorphous insulators on GaN and silicon carbide", "design": {"channel": "4H-SiC", "host": "Zr", "guest": "Al", "share": 0.1, "nitrogen": 0}, "what": "one periodic stack of amorphous Zr₀.₉Al₀.₁O₁.₉₅ and 4H-SiC(0001), with two interfaces", "formula": "Al4Zr31C120H24O80Si120", "method": "Quenched from the melt with the learned potential PET-MAD, and partly relaxed in r²SCAN with the channel's inner planes held. The barriers use this stack's line-up, HSE06 edges for the channel, and dielectric-dependent PBE0 edges for the vibrating glass. The channel is two mirrored halves, whose backs are capped with hydrogen and face each other across a gap.", "check_against_measurements": {"summary": "Barriers for holes were compared with 18 photoemission values from three groups, mostly of simple oxides on GaN. A change of insulator within one group's values was 0.63 eV off, against 1.03 eV for predicting no change, but among the metal oxides alone it was hardly better than predicting no change. Barriers for electrons failed the same check (1.6 eV off, no better than no change), and oxynitrides, the interface's own dipole and the other properties are unchecked.", "properties": {"barrier for holes": {"bar": "missed, with an error in a change of 0.63 eV, where 0.5 was allowed and predicting no change gives 1.03", "least_change_taken_as_resolved": "0.65 eV"}}, "failed": {"barrier for electrons": "an error in a change of 1.63 eV, against a bar of 0.50 and 1.60 for predicting no change"}}, "known_limit": "Against 12 measured cases on GaN and SiC, ten of this method's conduction edges were within about 0.8 eV, as often high as low. MgO's was about 3 eV too low, and that of an oxide of Al and Ti 1.5 eV too high. So a change in the barrier for electrons between insulators was no better than predicting none.", "caveats": ["By our own rule, a cell is partly crystallised if its cations' strongest Bragg peak is over half a perfect crystal's. Glassy ones have 0.15 to 0.4 of it, and some lie between.", "The hybrid's gaps of these glasses can miss those of real films by about 2 eV either way. Silica's is 9.9 eV against a measured 8.9 (Afanas'ev and Stesmans, 2000), and MgO's barriers on GaN are 2.3 eV for holes and 0.1 for electrons, against a measured 1.2 and 2.8 (Supardan and colleagues, 2019)."], "quench_ps": 13.8, "partly_crystallised": false, "strongest_bragg_peak_of_the_cations": 0.286, "barriers_ev": {"electrons": 0.3, "holes": 2.208}, "r2scan_gap_at_one_k_point_ev": 2.703, "largest_force_left_ev_angstrom": 0.082, "structure_from_learned_potential": {"lattice_angstrom": [[9.228, 5.328, 0.0], [-9.228, 5.328, 0.0], [0.0, 0.0, 43.965]], "sites_fractional": [["Si", 0.0037, 0.5058, 0.6241], ["Si", 0.1729, 0.8378, 0.6226], ["Si", 0.9992, 0.0051, 0.6209], ["Si", 0.169, 0.3359, 0.6228], ["Si", 0.3352, 0.6712, 0.6245], ["Si", 0.3366, 0.173, 0.6242], ["Si", 0.5064, 0.5048, 0.6239], ["Si", 0.669, 0.8356, 0.6245], ["Si", 0.5017, 0.0047, 0.625], ["Si", 0.6705, 0.3365, 0.6263], ["Si", 0.8386, 0.6719, 0.6248], ["Si", 0.8351, 0.1689, 0.6229], ["C", 0.1697, 0.6699, 0.6089], ["C", 0.3371, 0.0061, 0.6094], ["C", 0.1702, 0.1706, 0.6086], ["C", 0.3373, 0.504, 0.6101], ["C", 0.5022, 0.8375, 0.6104], ["C", 0.5044, 0.3369, 0.61], ["C", 0.6716, 0.6703, 0.6096], ["C", 0.8316, 0.0014, 0.6081], ["C", 0.668, 0.1704, 0.6102], ["C", 0.8346, 0.5029, 0.6105], ["C", 0.0035, 0.8368, 0.6094], ["C", 0.0029, 0.3377, 0.6093], ["Si", 0.1671, 0.667, 0.5661], ["Si", 0.3342, 0.0013, 0.5663], ["Si", 0.1677, 0.1675, 0.5658], ["Si", 0.3341, 0.5009, 0.5665], ["Si", 0.5004, 0.8343, 0.5668], ["Si", 0.5011, 0.3338, 0.5667], ["Si", 0.6676, 0.6672, 0.5665], ["Si", 0.8322, 0.9998, 0.5657], ["Si", 0.6664, 0.1674, 0.5668], ["Si", 0.8329, 0.5001, 0.5669], ["Si", 0.0002, 0.8333, 0.5662], ["Si", 0.0005, 0.3343, 0.5663], ["C", 0.1667, 0.5, 0.5519], ["C", 0.3333, 0.8333, 0.5519], ["C", 0.1667, 1.0, 0.5519], ["C", 0.3333, 0.3333, 0.5519], ["C", 0.5, 0.6667, 0.5519], ["C", 0.5, 0.1667, 0.5519], ["C", 0.6667, 0.5, 0.5519], ["C", 0.8333, 0.8333, 0.5519], ["C", 0.6667, 1.0, 0.5519], ["C", 0.8333, 0.3333, 0.5519], ["C", 0.0, 0.6667, 0.5519], ["C", 0.0, 0.1667, 0.5519], ["Si", 0.1667, 0.5, 0.5088], ["Si", 0.3333, 0.8333, 0.5088], ["Si", 0.1667, 1.0, 0.5088], ["Si", 0.3333, 0.3333, 0.5088], ["Si", 0.5, 0.6667, 0.5088], ["Si", 0.5, 0.1667, 0.5088], ["Si", 0.6667, 0.5, 0.5088], ["Si", 0.8333, 0.8333, 0.5088], ["Si", 0.6667, 1.0, 0.5088], ["Si", 0.8333, 0.3333, 0.5088], ["Si", 0.0, 0.6667, 0.5088], ["Si", 0.0, 0.1667, 0.5088], ["C", 0.1667, 0.6667, 0.4944], ["C", 0.3333, 0.0, 0.4944], ["C", 0.1667, 0.1667, 0.4944], ["C", 0.3333, 0.5, 0.4944], ["C", 0.5, 0.8333, 0.4944], ["C", 0.5, 0.3333, 0.4944], ["C", 0.6667, 0.6667, 0.4944], ["C", 0.8333, 0.0, 0.4944], ["C", 0.6667, 0.1667, 0.4944], ["C", 0.8333, 0.5, 0.4944], ["C", 0.0, 0.8333, 0.4944], ["C", 0.0, 0.3333, 0.4944], ["Si", 0.1667, 0.6667, 0.4515], ["Si", 0.3333, 0.0, 0.4515], ["Si", 0.1667, 0.1667, 0.4515], ["Si", 0.3333, 0.5, 0.4515], ["Si", 0.5, 0.8333, 0.4515], ["Si", 0.5, 0.3333, 0.4515], ["Si", 0.6667, 0.6667, 0.4515], ["Si", 0.8333, 0.0, 0.4515], ["Si", 0.6667, 0.1667, 0.4515], ["Si", 0.8333, 0.5, 0.4515], ["Si", 0.0, 0.8333, 0.4515], ["Si", 0.0, 0.3333, 0.4515], ["C", 1.0, 0.5, 0.4373], ["C", 0.1667, 0.8333, 0.4373], ["C", 0.0, 0.0, 0.4373], ["C", 0.1667, 0.3333, 0.4373], ["C", 0.3333, 0.6667, 0.4373], ["C", 0.3333, 0.1667, 0.4373], ["C", 0.5, 0.5, 0.4373], ["C", 0.6667, 0.8333, 0.4373], ["C", 0.5, 1.0, 0.4373], ["C", 0.6667, 0.3333, 0.4373], ["C", 0.8333, 0.6667, 0.4373], ["C", 0.8333, 0.1667, 0.4373], ["Si", 1.0, 0.5, 0.3942], ["Si", 0.1667, 0.8333, 0.3942], ["Si", 0.0, 0.0, 0.3942], ["Si", 0.1667, 0.3333, 0.3942], ["Si", 0.3333, 0.6667, 0.3942], ["Si", 0.3333, 0.1667, 0.3942], ["Si", 0.5, 0.5, 0.3942], ["Si", 0.6667, 0.8333, 0.3942], ["Si", 0.5, 1.0, 0.3942], ["Si", 0.6667, 0.3333, 0.3942], ["Si", 0.8333, 0.6667, 0.3942], ["Si", 0.8333, 0.1667, 0.3942], ["C", 0.1667, 0.6667, 0.3799], ["C", 0.3333, 0.0, 0.3799], ["C", 0.1667, 0.1667, 0.3799], ["C", 0.3333, 0.5, 0.3799], ["C", 0.5, 0.8333, 0.3799], ["C", 0.5, 0.3333, 0.3799], ["C", 0.6667, 0.6667, 0.3799], ["C", 0.8333, 0.0, 0.3799], ["C", 0.6667, 0.1667, 0.3799], ["C", 0.8333, 0.5, 0.3799], ["C", 0.0, 0.8333, 0.3799], ["C", 0.0, 0.3333, 0.3799], ["H", 0.1667, 0.6667, 0.3556], ["H", 0.3333, 0.0, 0.3556], ["H", 0.1667, 0.1667, 0.3556], ["H", 0.3333, 0.5, 0.3556], ["H", 0.5, 0.8333, 0.3556], ["H", 0.5, 0.3333, 0.3556], ["H", 0.6667, 0.6667, 0.3556], ["H", 0.8333, 0.0, 0.3556], ["H", 0.6667, 0.1667, 0.3556], ["H", 0.8333, 0.5, 0.3556], ["H", 0.0, 0.8333, 0.3556], ["H", 0.0, 0.3333, 0.3556], ["Si", 0.0009, 0.5005, 0.9991], ["Si", 0.1733, 0.8359, 0.9985], ["Si", 0.001, 0.0028, 0.0006], ["Si", 0.165, 0.3328, 0.0001], ["Si", 0.3338, 0.6661, 0.9981], ["Si", 0.3309, 0.1704, 0.0008], ["Si", 0.5007, 0.5031, 0.0004], ["Si", 0.6659, 0.8355, 0.0011], ["Si", 0.5033, 0.0036, 0.0013], ["Si", 0.6662, 0.3355, 0.9978], ["Si", 0.8349, 0.67, 0.999], ["Si", 0.834, 0.1697, 0.0006], ["C", 0.1682, 0.6678, 0.0131], ["C", 0.3341, 0.0032, 0.0143], ["C", 0.1653, 0.1677, 0.0151], ["C", 0.3327, 0.5009, 0.0138], ["C", 0.4983, 0.8329, 0.014], ["C", 0.501, 0.3355, 0.0135], ["C", 0.6684, 0.6691, 0.0144], ["C", 0.8337, 0.0018, 0.0145], ["C", 0.6685, 0.1716, 0.0144], ["C", 0.8333, 0.5018, 0.0127], ["C", 0.0039, 0.8353, 0.0129], ["C", 0.0007, 0.3356, 0.0146], ["Si", 0.1671, 0.6669, 0.0566], ["Si", 0.3329, 0.0003, 0.0572], ["Si", 0.1663, 0.1668, 0.0576], ["Si", 0.333, 0.5004, 0.0569], ["Si", 0.4992, 0.8327, 0.0571], ["Si", 0.5006, 0.3336, 0.0569], ["Si", 0.6671, 0.6669, 0.0573], ["Si", 0.8334, 0.0004, 0.0574], ["Si", 0.6671, 0.1682, 0.0572], ["Si", 0.8331, 0.5, 0.0565], ["Si", 0.001, 0.8335, 0.0567], ["Si", 0.0002, 0.334, 0.0573], ["C", 0.1667, 0.5, 0.0715], ["C", 0.3333, 0.8333, 0.0715], ["C", 0.1667, 1.0, 0.0715], ["C", 0.3333, 0.3333, 0.0715], ["C", 0.5, 0.6667, 0.0715], ["C", 0.5, 0.1667, 0.0715], ["C", 0.6667, 0.5, 0.0715], ["C", 0.8333, 0.8333, 0.0715], ["C", 0.6667, 1.0, 0.0715], ["C", 0.8333, 0.3333, 0.0715], ["C", 0.0, 0.6667, 0.0715], ["C", 0.0, 0.1667, 0.0715], ["Si", 0.1667, 0.5, 0.1145], ["Si", 0.3333, 0.8333, 0.1145], ["Si", 0.1667, 1.0, 0.1145], ["Si", 0.3333, 0.3333, 0.1145], ["Si", 0.5, 0.6667, 0.1145], ["Si", 0.5, 0.1667, 0.1145], ["Si", 0.6667, 0.5, 0.1145], ["Si", 0.8333, 0.8333, 0.1145], ["Si", 0.6667, 1.0, 0.1145], ["Si", 0.8333, 0.3333, 0.1145], ["Si", 0.0, 0.6667, 0.1145], ["Si", 0.0, 0.1667, 0.1145], ["C", 0.1667, 0.6667, 0.1289], ["C", 0.3333, 0.0, 0.1289], ["C", 0.1667, 0.1667, 0.1289], ["C", 0.3333, 0.5, 0.1289], ["C", 0.5, 0.8333, 0.1289], ["C", 0.5, 0.3333, 0.1289], ["C", 0.6667, 0.6667, 0.1289], ["C", 0.8333, 0.0, 0.1289], ["C", 0.6667, 0.1667, 0.1289], ["C", 0.8333, 0.5, 0.1289], ["C", 0.0, 0.8333, 0.1289], ["C", 0.0, 0.3333, 0.1289], ["Si", 0.1667, 0.6667, 0.1718], ["Si", 0.3333, 0.0, 0.1718], ["Si", 0.1667, 0.1667, 0.1718], ["Si", 0.3333, 0.5, 0.1718], ["Si", 0.5, 0.8333, 0.1718], ["Si", 0.5, 0.3333, 0.1718], ["Si", 0.6667, 0.6667, 0.1718], ["Si", 0.8333, 0.0, 0.1718], ["Si", 0.6667, 0.1667, 0.1718], ["Si", 0.8333, 0.5, 0.1718], ["Si", 0.0, 0.8333, 0.1718], ["Si", 0.0, 0.3333, 0.1718], ["C", 1.0, 0.5, 0.186], ["C", 0.1667, 0.8333, 0.186], ["C", 0.0, 0.0, 0.186], ["C", 0.1667, 0.3333, 0.186], ["C", 0.3333, 0.6667, 0.186], ["C", 0.3333, 0.1667, 0.186], ["C", 0.5, 0.5, 0.186], ["C", 0.6667, 0.8333, 0.186], ["C", 0.5, 1.0, 0.186], ["C", 0.6667, 0.3333, 0.186], ["C", 0.8333, 0.6667, 0.186], ["C", 0.8333, 0.1667, 0.186], ["Si", 1.0, 0.5, 0.2291], ["Si", 0.1667, 0.8333, 0.2291], ["Si", 0.0, 0.0, 0.2291], ["Si", 0.1667, 0.3333, 0.2291], ["Si", 0.3333, 0.6667, 0.2291], ["Si", 0.3333, 0.1667, 0.2291], ["Si", 0.5, 0.5, 0.2291], ["Si", 0.6667, 0.8333, 0.2291], ["Si", 0.5, 1.0, 0.2291], ["Si", 0.6667, 0.3333, 0.2291], ["Si", 0.8333, 0.6667, 0.2291], ["Si", 0.8333, 0.1667, 0.2291], ["C", 0.1667, 0.6667, 0.2434], ["C", 0.3333, 0.0, 0.2434], ["C", 0.1667, 0.1667, 0.2434], ["C", 0.3333, 0.5, 0.2434], ["C", 0.5, 0.8333, 0.2434], ["C", 0.5, 0.3333, 0.2434], ["C", 0.6667, 0.6667, 0.2434], ["C", 0.8333, 0.0, 0.2434], ["C", 0.6667, 0.1667, 0.2434], ["C", 0.8333, 0.5, 0.2434], ["C", 0.0, 0.8333, 0.2434], ["C", 0.0, 0.3333, 0.2434], ["H", 0.1667, 0.6667, 0.2678], ["H", 0.3333, 0.0, 0.2678], ["H", 0.1667, 0.1667, 0.2678], ["H", 0.3333, 0.5, 0.2678], ["H", 0.5, 0.8333, 0.2678], ["H", 0.5, 0.3333, 0.2678], ["H", 0.6667, 0.6667, 0.2678], ["H", 0.8333, 0.0, 0.2678], ["H", 0.6667, 0.1667, 0.2678], ["H", 0.8333, 0.5, 0.2678], ["H", 0.0, 0.8333, 0.2678], ["H", 0.0, 0.3333, 0.2678], ["O", 0.8734, 0.8404, 0.7121], ["O", 0.8441, 0.1669, 0.6595], ["Zr", 0.9834, 0.005, 0.7478], ["O", 0.8674, 0.9255, 0.8477], ["O", 0.3799, 0.8984, 0.9059], ["Zr", 0.1312, 0.1742, 0.9299], ["O", 0.5034, 0.5116, 0.9634], ["Zr", 0.094, 0.6939, 0.7617], ["O", 0.2833, 0.3688, 0.9073], ["O", 0.4748, 0.764, 0.7862], ["O", 0.7983, 0.4392, 0.9075], ["O", 0.8945, 0.7208, 0.8588], ["O", 0.9705, 0.8079, 0.7644], ["O", 0.6702, 0.3329, 0.6647], ["Zr", 0.4917, 0.1639, 0.6919], ["O", 0.2187, 0.0561, 0.9105], ["O", 0.4916, 0.0136, 0.6624], ["O", 0.7725, 0.3083, 0.7924], ["O", 0.8916, 0.9788, 0.7905], ["O", 0.1755, 0.1257, 0.7684], ["Zr", 0.5379, 0.0386, 0.8747], ["O", 0.0828, 0.7657, 0.8992], ["Zr", 0.9447, 0.5695, 0.8748], ["O", 0.5275, 0.1845, 0.9085], ["O", 0.1576, 0.3168, 0.9633], ["O", 0.6684, 0.0348, 0.7733], ["Zr", 0.6757, 0.6727, 0.8563], ["O", 0.1229, 0.5777, 0.8497], ["Zr", 0.9734, 0.4314, 0.8124], ["Zr", 0.4542, 0.5632, 0.9238], ["O", 0.5057, 0.0126, 0.9647], ["Zr", 0.8122, 0.8305, 0.9374], ["O", 0.6585, 0.7237, 0.9037], ["O", 0.3255, 0.4822, 0.8483], ["O", 0.8499, 0.6834, 0.663], ["Zr", 0.7539, 0.6015, 0.7591], ["O", 0.4626, 0.1283, 0.7899], ["Zr", 0.3403, 0.378, 0.6929], ["O", 0.5356, 0.4449, 0.9028], ["O", 0.1683, 0.3546, 0.7189], ["O", 0.3178, 0.1702, 0.9632], ["Zr", 0.6858, 0.9056, 0.8062], ["Zr", 0.4697, 0.9815, 0.7552], ["O", 0.9641, 0.6346, 0.8019], ["O", 0.3857, 0.8812, 0.838], ["O", 0.695, 0.0453, 0.8411], ["Zr", 0.3696, 0.3149, 0.8598], ["O", 0.4613, 0.8203, 0.7276], ["Zr", 0.8107, 0.2395, 0.7506], ["Al", 0.3313, 0.9919, 0.816], ["O", 0.0664, 0.7256, 0.7109], ["O", 0.7316, 0.7089, 0.8079], ["Zr", 0.1597, 0.4266, 0.8786], ["O", 0.9935, 0.0123, 0.6577], ["Zr", 0.8823, 0.3242, 0.9312], ["Zr", 0.6672, 0.6902, 0.6943], ["O", 0.67, 0.8393, 0.9635], ["Zr", 0.0766, 0.9404, 0.8767], ["O", 0.203, 0.6153, 0.734], ["Zr", 0.6136, 0.318, 0.8169], ["Zr", 0.3765, 0.0434, 0.9373], ["Zr", 0.0481, 0.8981, 0.6863], ["O", 0.5527, 0.754, 0.8419], ["Zr", 0.9885, 0.2042, 0.6916], ["O", 0.3487, 0.4811, 0.7656], ["O", 0.1768, 0.5797, 0.7914], ["O", 0.5132, 0.5075, 0.6614], ["O", 0.8748, 0.1003, 0.7303], ["O", 0.1475, 0.17, 0.867], ["O", 0.9012, 0.3355, 0.709], ["O", 0.1991, 0.8407, 0.9606], ["O", 0.4173, 0.2836, 0.7214], ["O", 0.269, 0.8735, 0.7807], ["Al", 0.4697, 0.6717, 0.7483], ["O", 0.836, 0.18, 0.9637], ["O", 0.0049, 0.2506, 0.9075], ["O", 0.6662, 0.3375, 0.96], ["O", 0.157, 0.9454, 0.8331], ["O", 0.3274, 0.6276, 0.9004], ["O", 0.3704, 0.2834, 0.8159], ["O", 0.9924, 0.2983, 0.8464], ["O", 0.607, 0.171, 0.7302], ["O", 0.002, 0.4955, 0.9617], ["O", 0.3394, 0.9727, 0.7153], ["O", 0.3279, 0.6779, 0.6616], ["O", 0.5912, 0.4667, 0.8456], ["O", 0.0048, 0.5176, 0.661], ["Zr", 0.8809, 0.1057, 0.8687], ["Zr", 0.9497, 0.8302, 0.8114], ["O", 0.7346, 0.1235, 0.8968], ["O", 0.4529, 0.5803, 0.7109], ["O", 0.3463, 0.1899, 0.6622], ["O", 0.5984, 0.4249, 0.7789], ["O", 0.1698, 0.3267, 0.6604], ["Zr", 0.3669, 0.2959, 0.7693], ["Al", 0.6222, 0.3661, 0.9218], ["Al", 0.1747, 0.4532, 0.7531], ["O", 0.3326, 0.6597, 0.9602], ["O", 0.1817, 0.8446, 0.6601], ["O", 0.0105, 0.3329, 0.7725], ["O", 0.9956, 0.0045, 0.9627], ["O", 0.4685, 0.1557, 0.8495], ["O", 0.8136, 0.4191, 0.8438], ["Zr", 0.2142, 0.701, 0.9259], ["O", 0.6551, 0.715, 0.747], ["O", 0.7131, 0.5382, 0.7138], ["O", 0.942, 0.9828, 0.9052], ["O", 0.8913, 0.5136, 0.7469], ["Zr", 0.3414, 0.6792, 0.8248], ["Zr", 0.8829, 0.5115, 0.697], ["Zr", 0.2859, 0.7681, 0.6969], ["O", 0.8355, 0.6867, 0.9615], ["O", 0.0556, 0.5058, 0.9061], ["O", 0.6691, 0.8227, 0.6615], ["O", 0.1089, 0.0868, 0.7083]]}, "structure_after_r2scan": {"lattice_angstrom": [[9.228, 5.328, 0.0], [-9.228, 5.328, 0.0], [0.0, 0.0, 43.965]], "sites_fractional": [["Si", 0.0015, 0.502, 0.6243], ["Si", 0.1706, 0.8339, 0.6227], ["Si", 0.997, 0.0015, 0.6211], ["Si", 0.1656, 0.3312, 0.6229], ["Si", 0.3326, 0.6677, 0.6245], ["Si", 0.3348, 0.1692, 0.6237], ["Si", 0.5026, 0.4999, 0.6235], ["Si", 0.6661, 0.8311, 0.6245], ["Si", 0.5009, 0.0019, 0.624], ["Si", 0.6691, 0.3323, 0.626], ["Si", 0.8341, 0.6672, 0.624], ["Si", 0.8333, 0.1647, 0.6226], ["C", 0.1673, 0.6665, 0.609], ["C", 0.3346, 0.0023, 0.6093], ["C", 0.1678, 0.1669, 0.6086], ["C", 0.3341, 0.5003, 0.6103], ["C", 0.5002, 0.8339, 0.6104], ["C", 0.503, 0.3334, 0.6099], ["C", 0.6678, 0.6662, 0.6093], ["C", 0.8297, 0.9974, 0.6081], ["C", 0.6675, 0.1676, 0.6097], ["C", 0.8331, 0.4996, 0.6105], ["C", 0.0014, 0.8337, 0.6095], ["C", 0.0008, 0.3347, 0.6095], ["Si", 0.1667, 0.6663, 0.5662], ["Si", 0.3336, 0.0006, 0.5662], ["Si", 0.1673, 0.1668, 0.5659], ["Si", 0.3334, 0.5002, 0.5666], ["Si", 0.5002, 0.8336, 0.5668], ["Si", 0.501, 0.3332, 0.5666], ["Si", 0.6669, 0.6665, 0.5663], ["Si", 0.8318, 0.999, 0.5658], ["Si", 0.6666, 0.167, 0.5665], ["Si", 0.8326, 0.4994, 0.5668], ["Si", 0.0001, 0.833, 0.5661], ["Si", 0.0003, 0.3339, 0.5663], ["C", 0.1667, 0.5, 0.5519], ["C", 0.3333, 0.8333, 0.5519], ["C", 0.1667, 1.0, 0.5519], ["C", 0.3333, 0.3333, 0.5519], ["C", 0.5, 0.6667, 0.5519], ["C", 0.5, 0.1667, 0.5519], ["C", 0.6667, 0.5, 0.5519], ["C", 0.8333, 0.8333, 0.5519], ["C", 0.6667, 1.0, 0.5519], ["C", 0.8333, 0.3333, 0.5519], ["C", 0.0, 0.6667, 0.5519], ["C", 0.0, 0.1667, 0.5519], ["Si", 0.1667, 0.5, 0.5088], ["Si", 0.3333, 0.8333, 0.5088], ["Si", 0.1667, 1.0, 0.5088], ["Si", 0.3333, 0.3333, 0.5088], ["Si", 0.5, 0.6667, 0.5088], ["Si", 0.5, 0.1667, 0.5088], ["Si", 0.6667, 0.5, 0.5088], ["Si", 0.8333, 0.8333, 0.5088], ["Si", 0.6667, 1.0, 0.5088], ["Si", 0.8333, 0.3333, 0.5088], ["Si", 0.0, 0.6667, 0.5088], ["Si", 0.0, 0.1667, 0.5088], ["C", 0.1667, 0.6667, 0.4944], ["C", 0.3333, 0.0, 0.4944], ["C", 0.1667, 0.1667, 0.4944], ["C", 0.3333, 0.5, 0.4944], ["C", 0.5, 0.8333, 0.4944], ["C", 0.5, 0.3333, 0.4944], ["C", 0.6667, 0.6667, 0.4944], ["C", 0.8333, 0.0, 0.4944], ["C", 0.6667, 0.1667, 0.4944], ["C", 0.8333, 0.5, 0.4944], ["C", 0.0, 0.8333, 0.4944], ["C", 0.0, 0.3333, 0.4944], ["Si", 0.1667, 0.6667, 0.4515], ["Si", 0.3333, 0.0, 0.4515], ["Si", 0.1667, 0.1667, 0.4515], ["Si", 0.3333, 0.5, 0.4515], ["Si", 0.5, 0.8333, 0.4515], ["Si", 0.5, 0.3333, 0.4515], ["Si", 0.6667, 0.6667, 0.4515], ["Si", 0.8333, 0.0, 0.4515], ["Si", 0.6667, 0.1667, 0.4515], ["Si", 0.8333, 0.5, 0.4515], ["Si", 0.0, 0.8333, 0.4515], ["Si", 0.0, 0.3333, 0.4515], ["C", 1.0, 0.5, 0.4373], ["C", 0.1667, 0.8333, 0.4373], ["C", 0.0, 0.0, 0.4373], ["C", 0.1667, 0.3333, 0.4373], ["C", 0.3333, 0.6667, 0.4373], ["C", 0.3333, 0.1667, 0.4373], ["C", 0.5, 0.5, 0.4373], ["C", 0.6667, 0.8333, 0.4373], ["C", 0.5, 1.0, 0.4373], ["C", 0.6667, 0.3333, 0.4373], ["C", 0.8333, 0.6667, 0.4373], ["C", 0.8333, 0.1667, 0.4373], ["Si", 1.0, 0.5, 0.3942], ["Si", 0.1667, 0.8333, 0.3942], ["Si", 0.0, 0.0, 0.3942], ["Si", 0.1667, 0.3333, 0.3942], ["Si", 0.3333, 0.6667, 0.3942], ["Si", 0.3333, 0.1667, 0.3942], ["Si", 0.5, 0.5, 0.3942], ["Si", 0.6667, 0.8333, 0.3942], ["Si", 0.5, 1.0, 0.3942], ["Si", 0.6667, 0.3333, 0.3942], ["Si", 0.8333, 0.6667, 0.3942], ["Si", 0.8333, 0.1667, 0.3942], ["C", 0.1667, 0.6667, 0.3799], ["C", 0.3333, 0.0, 0.3799], ["C", 0.1667, 0.1667, 0.3799], ["C", 0.3333, 0.5, 0.3799], ["C", 0.5, 0.8333, 0.3799], ["C", 0.5, 0.3333, 0.3799], ["C", 0.6667, 0.6667, 0.3799], ["C", 0.8333, 0.0, 0.3799], ["C", 0.6667, 0.1667, 0.3799], ["C", 0.8333, 0.5, 0.3799], ["C", 0.0, 0.8333, 0.3799], ["C", 0.0, 0.3333, 0.3799], ["H", 0.1667, 0.6667, 0.3556], ["H", 0.3333, 0.0, 0.3556], ["H", 0.1667, 0.1667, 0.3556], ["H", 0.3333, 0.5, 0.3556], ["H", 0.5, 0.8333, 0.3556], ["H", 0.5, 0.3333, 0.3556], ["H", 0.6667, 0.6667, 0.3556], ["H", 0.8333, 0.0, 0.3556], ["H", 0.6667, 0.1667, 0.3556], ["H", 0.8333, 0.5, 0.3556], ["H", 0.0, 0.8333, 0.3556], ["H", 0.0, 0.3333, 0.3556], ["Si", 0.0009, 0.4997, 0.9984], ["Si", 0.17, 0.8318, 0.9989], ["Si", 0.9976, 0.9992, 0.0009], ["Si", 0.1645, 0.3298, 0.9997], ["Si", 0.3329, 0.6634, 0.9985], ["Si", 0.3286, 0.166, 1.0], ["Si", 0.4993, 0.4998, 0.0001], ["Si", 0.664, 0.8342, 0.0017], ["Si", 0.5012, 0.0013, 0.0009], ["Si", 0.6639, 0.3318, 0.9972], ["Si", 0.8324, 0.6668, 0.9991], ["Si", 0.8326, 0.1677, 0.0008], ["C", 0.167, 0.6651, 0.0133], ["C", 0.3322, 0.0002, 0.0141], ["C", 0.1639, 0.1647, 0.0148], ["C", 0.332, 0.4981, 0.0137], ["C", 0.4966, 0.8315, 0.0142], ["C", 0.499, 0.3321, 0.013], ["C", 0.6663, 0.6665, 0.0143], ["C", 0.8321, 0.0004, 0.0149], ["C", 0.6667, 0.169, 0.0142], ["C", 0.8319, 0.4987, 0.0121], ["C", 0.0015, 0.8323, 0.0131], ["C", 0.0004, 0.3344, 0.014], ["Si", 0.1668, 0.6662, 0.0567], ["Si", 0.3326, 0.9999, 0.0571], ["Si", 0.1661, 0.1662, 0.0574], ["Si", 0.3329, 0.4997, 0.0569], ["Si", 0.4988, 0.8325, 0.0572], ["Si", 0.5001, 0.3328, 0.0567], ["Si", 0.6666, 0.6664, 0.0572], ["Si", 0.8332, 0.0003, 0.0576], ["Si", 0.6667, 0.1677, 0.0571], ["Si", 0.8328, 0.4993, 0.0563], ["Si", 0.0006, 0.833, 0.0568], ["Si", 0.0003, 0.3339, 0.057], ["C", 0.1667, 0.5, 0.0715], ["C", 0.3333, 0.8333, 0.0715], ["C", 0.1667, 1.0, 0.0715], ["C", 0.3333, 0.3333, 0.0715], ["C", 0.5, 0.6667, 0.0715], ["C", 0.5, 0.1667, 0.0715], ["C", 0.6667, 0.5, 0.0715], ["C", 0.8333, 0.8333, 0.0715], ["C", 0.6667, 1.0, 0.0715], ["C", 0.8333, 0.3333, 0.0715], ["C", 0.0, 0.6667, 0.0715], ["C", 0.0, 0.1667, 0.0715], ["Si", 0.1667, 0.5, 0.1145], ["Si", 0.3333, 0.8333, 0.1145], ["Si", 0.1667, 1.0, 0.1145], ["Si", 0.3333, 0.3333, 0.1145], ["Si", 0.5, 0.6667, 0.1145], ["Si", 0.5, 0.1667, 0.1145], ["Si", 0.6667, 0.5, 0.1145], ["Si", 0.8333, 0.8333, 0.1145], ["Si", 0.6667, 1.0, 0.1145], ["Si", 0.8333, 0.3333, 0.1145], ["Si", 0.0, 0.6667, 0.1145], ["Si", 0.0, 0.1667, 0.1145], ["C", 0.1667, 0.6667, 0.1289], ["C", 0.3333, 0.0, 0.1289], ["C", 0.1667, 0.1667, 0.1289], ["C", 0.3333, 0.5, 0.1289], ["C", 0.5, 0.8333, 0.1289], ["C", 0.5, 0.3333, 0.1289], ["C", 0.6667, 0.6667, 0.1289], ["C", 0.8333, 0.0, 0.1289], ["C", 0.6667, 0.1667, 0.1289], ["C", 0.8333, 0.5, 0.1289], ["C", 0.0, 0.8333, 0.1289], ["C", 0.0, 0.3333, 0.1289], ["Si", 0.1667, 0.6667, 0.1718], ["Si", 0.3333, 0.0, 0.1718], ["Si", 0.1667, 0.1667, 0.1718], ["Si", 0.3333, 0.5, 0.1718], ["Si", 0.5, 0.8333, 0.1718], ["Si", 0.5, 0.3333, 0.1718], ["Si", 0.6667, 0.6667, 0.1718], ["Si", 0.8333, 0.0, 0.1718], ["Si", 0.6667, 0.1667, 0.1718], ["Si", 0.8333, 0.5, 0.1718], ["Si", 0.0, 0.8333, 0.1718], ["Si", 0.0, 0.3333, 0.1718], ["C", 1.0, 0.5, 0.186], ["C", 0.1667, 0.8333, 0.186], ["C", 0.0, 0.0, 0.186], ["C", 0.1667, 0.3333, 0.186], ["C", 0.3333, 0.6667, 0.186], ["C", 0.3333, 0.1667, 0.186], ["C", 0.5, 0.5, 0.186], ["C", 0.6667, 0.8333, 0.186], ["C", 0.5, 1.0, 0.186], ["C", 0.6667, 0.3333, 0.186], ["C", 0.8333, 0.6667, 0.186], ["C", 0.8333, 0.1667, 0.186], ["Si", 1.0, 0.5, 0.2291], ["Si", 0.1667, 0.8333, 0.2291], ["Si", 0.0, 0.0, 0.2291], ["Si", 0.1667, 0.3333, 0.2291], ["Si", 0.3333, 0.6667, 0.2291], ["Si", 0.3333, 0.1667, 0.2291], ["Si", 0.5, 0.5, 0.2291], ["Si", 0.6667, 0.8333, 0.2291], ["Si", 0.5, 1.0, 0.2291], ["Si", 0.6667, 0.3333, 0.2291], ["Si", 0.8333, 0.6667, 0.2291], ["Si", 0.8333, 0.1667, 0.2291], ["C", 0.1667, 0.6667, 0.2434], ["C", 0.3333, 0.0, 0.2434], ["C", 0.1667, 0.1667, 0.2434], ["C", 0.3333, 0.5, 0.2434], ["C", 0.5, 0.8333, 0.2434], ["C", 0.5, 0.3333, 0.2434], ["C", 0.6667, 0.6667, 0.2434], ["C", 0.8333, 0.0, 0.2434], ["C", 0.6667, 0.1667, 0.2434], ["C", 0.8333, 0.5, 0.2434], ["C", 0.0, 0.8333, 0.2434], ["C", 0.0, 0.3333, 0.2434], ["H", 0.1667, 0.6667, 0.2678], ["H", 0.3333, 0.0, 0.2678], ["H", 0.1667, 0.1667, 0.2678], ["H", 0.3333, 0.5, 0.2678], ["H", 0.5, 0.8333, 0.2678], ["H", 0.5, 0.3333, 0.2678], ["H", 0.6667, 0.6667, 0.2678], ["H", 0.8333, 0.0, 0.2678], ["H", 0.6667, 0.1667, 0.2678], ["H", 0.8333, 0.5, 0.2678], ["H", 0.0, 0.8333, 0.2678], ["H", 0.0, 0.3333, 0.2678], ["O", 0.8526, 0.8124, 0.7125], ["O", 0.8406, 0.159, 0.6592], ["Zr", 0.9616, 0.9693, 0.7482], ["O", 0.8773, 0.9152, 0.848], ["O", 0.3782, 0.8885, 0.9049], ["Zr", 0.1252, 0.1591, 0.931], ["O", 0.5021, 0.504, 0.9628], ["Zr", 0.0742, 0.6622, 0.7631], ["O", 0.2786, 0.3503, 0.9075], ["O", 0.4599, 0.721, 0.7882], ["O", 0.7793, 0.4247, 0.9064], ["O", 0.8666, 0.6918, 0.8619], ["O", 0.9444, 0.7708, 0.7655], ["O", 0.6715, 0.3272, 0.6645], ["Zr", 0.4813, 0.1458, 0.6916], ["O", 0.1984, 0.0288, 0.9114], ["O", 0.4946, 0.0141, 0.6611], ["O", 0.7562, 0.2764, 0.7922], ["O", 0.8652, 0.9421, 0.7903], ["O", 0.1544, 0.0927, 0.7684], ["Zr", 0.5241, 0.0192, 0.8743], ["O", 0.0733, 0.7388, 0.8987], ["Zr", 0.9291, 0.5448, 0.8735], ["O", 0.5058, 0.1795, 0.9071], ["O", 0.1607, 0.313, 0.9628], ["O", 0.643, 0.9998, 0.7733], ["Zr", 0.6454, 0.6307, 0.8607], ["O", 0.1089, 0.549, 0.8498], ["Zr", 0.9582, 0.3993, 0.8126], ["Zr", 0.4352, 0.5552, 0.9253], ["O", 0.5013, 0.0095, 0.9642], ["Zr", 0.7984, 0.8194, 0.9381], ["O", 0.6354, 0.7179, 0.9061], ["O", 0.3125, 0.4579, 0.8493], ["O", 0.8398, 0.6761, 0.662], ["Zr", 0.7334, 0.5716, 0.7572], ["O", 0.4378, 0.1037, 0.7888], ["Zr", 0.3311, 0.36, 0.6923], ["O", 0.5386, 0.4569, 0.9002], ["O", 0.1528, 0.3209, 0.7184], ["O", 0.3122, 0.1589, 0.9623], ["Zr", 0.6632, 0.87, 0.8076], ["Zr", 0.4501, 0.9603, 0.7543], ["O", 0.9494, 0.6047, 0.8039], ["O", 0.3757, 0.8569, 0.8366], ["O", 0.6826, 0.014, 0.843], ["Zr", 0.3532, 0.2866, 0.859], ["O", 0.4274, 0.7835, 0.7307], ["Zr", 0.7933, 0.2039, 0.7508], ["Al", 0.313, 0.9637, 0.816], ["O", 0.0507, 0.706, 0.7113], ["O", 0.7096, 0.682, 0.812], ["Zr", 0.1452, 0.401, 0.8796], ["O", 0.9889, 0.0051, 0.6581], ["Zr", 0.8511, 0.2933, 0.9284], ["Zr", 0.6509, 0.6715, 0.6935], ["O", 0.6648, 0.8391, 0.9644], ["Zr", 0.0594, 0.9159, 0.8771], ["O", 0.1684, 0.5752, 0.733], ["Zr", 0.5992, 0.2918, 0.816], ["Zr", 0.3642, 0.0228, 0.9362], ["Zr", 0.0251, 0.8669, 0.6854], ["O", 0.5351, 0.7251, 0.8449], ["Zr", 0.9772, 0.1727, 0.6909], ["O", 0.3286, 0.4494, 0.7644], ["O", 0.1599, 0.5495, 0.7914], ["O", 0.5058, 0.4976, 0.6611], ["O", 0.8591, 0.0696, 0.7299], ["O", 0.1354, 0.1477, 0.8678], ["O", 0.8862, 0.3068, 0.7095], ["O", 0.1899, 0.8289, 0.9609], ["O", 0.4019, 0.2606, 0.7212], ["O", 0.2523, 0.8459, 0.78], ["Al", 0.4508, 0.6406, 0.7495], ["O", 0.8342, 0.1763, 0.9638], ["O", 0.9927, 0.2265, 0.908], ["O", 0.662, 0.3301, 0.959], ["O", 0.1385, 0.9118, 0.8337], ["O", 0.2942, 0.6012, 0.9026], ["O", 0.3458, 0.2582, 0.8154], ["O", 0.9808, 0.2703, 0.8462], ["O", 0.595, 0.1507, 0.7301], ["O", 0.0088, 0.5026, 0.9606], ["O", 0.3337, 0.9513, 0.7136], ["O", 0.3234, 0.6708, 0.6617], ["O", 0.5736, 0.4316, 0.8448], ["O", 0.0012, 0.5111, 0.6616], ["Zr", 0.8718, 0.082, 0.8694], ["Zr", 0.9253, 0.7976, 0.8128], ["O", 0.7247, 0.1186, 0.8973], ["O", 0.437, 0.5598, 0.7105], ["O", 0.3448, 0.1849, 0.6618], ["O", 0.5815, 0.3978, 0.7785], ["O", 0.1621, 0.3155, 0.6606], ["Zr", 0.3456, 0.2624, 0.7691], ["Al", 0.6059, 0.3602, 0.9214], ["Al", 0.1544, 0.42, 0.7521], ["O", 0.3296, 0.6522, 0.9606], ["O", 0.175, 0.8346, 0.6603], ["O", 0.9933, 0.3014, 0.7723], ["O", 0.9865, 0.9967, 0.9631], ["O", 0.4472, 0.125, 0.8474], ["O", 0.7973, 0.3869, 0.8437], ["Zr", 0.1734, 0.6617, 0.9297], ["O", 0.6364, 0.6878, 0.7469], ["O", 0.6978, 0.5151, 0.7121], ["O", 0.9271, 0.9625, 0.9054], ["O", 0.8724, 0.4879, 0.7467], ["Zr", 0.3252, 0.6493, 0.8262], ["Zr", 0.865, 0.4771, 0.6967], ["Zr", 0.2602, 0.7373, 0.6976], ["O", 0.8308, 0.6805, 0.9616], ["O", 0.0255, 0.4707, 0.9053], ["O", 0.6628, 0.8131, 0.6616], ["O", 0.0906, 0.0497, 0.7092]]}, "definitions": "The barrier for holes is the channel's valence edge less the insulator's, and that for electrons is the insulator's conduction edge less the channel's. By our own rule, the glass's valence edge passes over one filled level for every 20 anions, which in oxides usually puts it 0.2 to 0.7 eV under the highest, and with nitrogen can put it further. Its conduction edge passes over up to as many empty levels that are spread over fewer than ten atoms.", "run_times": ["r²SCAN and HSE06 on the channel's crystal (8 atoms): 8 s on 16 vCPUs (Intel Xeon).", "melt, quench and vibrations of the glass with PET-MAD, 6 runs (103 atoms): 2,084 to 2,220 s each on 4 vCPUs (AMD EPYC).", "r²SCAN relaxation of the glass in the DFT code, 6 runs (103 atoms): 127 to 911 s each on 16 vCPUs (AMD EPYC, Intel Xeon).", "levels of the glass in the DFT code, once with HSE06 and twice with dielectric-dependent PBE0, 6 runs (103 atoms): 203 to 425 s each on 16 vCPUs (AMD EPYC, Intel Xeon).", "melt and quench of the insulator on the channel with PET-MAD, 10 runs (283 atoms): 1,356 to 1,946 s each on 16 vCPUs (AMD EPYC).", "r²SCAN relaxation of the stack in the DFT code, 10 runs (379 atoms): 182 to 670 s each on 16 vCPUs (AMD EPYC, Intel Xeon)."]}